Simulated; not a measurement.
{"formula": "Ca3ZnIn", "space_group": "Cmcm", "property": "Bader charges", "method": {"name": "r²SCAN, with Bader's analysis of the density", "program": "our DFT code", "known_error": "In our tests on over 100 crystals, our DFT code's and VASP's mean charges of an element differed by 0.01 e in the median, and by about 0.3 e at most, in perchlorates, where our DFT code's match a calculation with all the electrons."}, "notes": ["Sites are numbered by element in the order of the structure's list, and are given only where an element's atoms differ by 0.05 e or more.", "A Bader charge is not an oxidation state: in a salt it's usually smaller, and in an alloy it also counts how the atoms share the space.", "Our own script averages the atoms' charges, and gives any maximum of the density on a bond between two like atoms of a non-metal or metalloid to those atoms.", "Electrons between the atoms, as in an electride, count as an atom's unless the density has a maximum there."], "values": {"mean_charges_e": {"Ca": 1.22, "Zn": -1.59, "In": -2.07}, "charges_of_unlike_sites_e": {"Ca1": 1.19, "Ca2": 1.31, "Ca3": 1.17}, "mean_basin_volumes_Å3": {"Ca": 18.3, "Zn": 42.9, "In": 51.0}}, "structure": {"cell": {"a": 5.37, "b": 20.611, "c": 5.375}, "sites": [["Ca", "4c", 0, 0.0722, 0.25], ["Ca", "4c", 0, 0.2496, 0.25], ["Ca", "4c", 0, 0.4269, 0.25], ["Zn", "4c", 0, 0.6575, 0.25], ["In", "4c", 0, 0.8412, 0.25]], "relaxed_in": "r²SCAN", "starting_structure": "a calculated one from the Alexandria database"}, "ground_state": {"method": "r²SCAN", "program": "our DFT code", "energy_above_hull_meV_per_atom": 54, "magnetic_order": "none"}, "run_times": {"this_property": ["Our DFT code, r²SCAN single point with Bader charges (10 atoms, 320 k-points): 31 s on 4 vCPUs (AMD EPYC)."]}}